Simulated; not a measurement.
{"formula": "La2Cu3Al5", "space_group": "Ibam", "property": "electric field gradients and quadrupole couplings", "method": {"name": "r²SCAN", "program": "dft", "known_error": "In our tests on 74 crystals, 83 quadrupole couplings of various elements lay typically 10% from the measured ones, and within 25% four times in five, though small ones can be far off."}, "notes": ["The gradients are for atoms at rest. Vzz is the tensor's principal value of largest size. A coupling is the size of eQVzz/h, for the isotope's tabulated quadrupole moment Q (Stone, IAEA, INDC(NDS)-0833, 2021). A site's number counts its element's sites in the structure's order."], "caution": "Some of these results are doubtful; see the notes after them.", "values": {"sites": {"La": {"Vzz_1e21_V_per_m2": 6.52, "asymmetry": 0.0, "isotope": "139La", "quadrupole_coupling_size_MHz": 32.5, "highest_NQR_line_MHz": 6.96}, "Cu1": {"Vzz_1e21_V_per_m2": -2.07, "asymmetry": 0.6, "Vzz_axis": "along a", "isotope": "63Cu", "quadrupole_coupling_size_MHz": 11.0, "highest_NQR_line_MHz": 5.83}, "Cu2": {"Vzz_1e21_V_per_m2": 1.24, "asymmetry": 0.13, "Vzz_axis": "at 18° to its shortest bond (to Al)", "isotope": "63Cu", "quadrupole_coupling_size_MHz": 6.6, "highest_NQR_line_MHz": 3.31}, "Al1": {"Vzz_1e21_V_per_m2": -0.93, "asymmetry": 0.15, "isotope": "27Al", "quadrupole_coupling_size_MHz": 3.31, "highest_NQR_line_MHz": 0.987}, "Al2": {"Vzz_1e21_V_per_m2": -1.92, "asymmetry": 0.13, "isotope": "27Al", "quadrupole_coupling_size_MHz": 6.82, "highest_NQR_line_MHz": 2.04}, "Al3": {"Vzz_1e21_V_per_m2": 0.57, "asymmetry": 0.67, "isotope": "27Al", "quadrupole_coupling_size_MHz": 2.01, "highest_NQR_line_MHz": 0.561}}}, "structure": {"cell": {"a": 10.473, "b": 12.108, "c": 6.057}, "sites": [["La", "8j", 0.2508, 0.3719, 0], ["Cu", "4a", 0, 0, 0.25], ["Cu", "8j", 0.1288, 0.6231, 0], ["Al", "4b", 0.5, 0, 0.25], ["Al", "8g", 0, 0.2571, 0.25], ["Al", "8j", 0.1338, 0.1149, 0]], "relaxed_in": "r²SCAN", "starting_structure": "a calculated one from the Alexandria database"}, "ground_state": {"method": "r²SCAN", "program": "dft", "energy_above_hull_meV_per_atom": 20, "magnetic_order": "none"}, "notes_on_the_results": {"notes": ["At Cu1, a coarser mesh of k-points changes the gradient by 6%.", "By Löwdin's projections, Cu1's d orbitals hold 9.70 electrons, and dxy + dx²−y² − (dxz + dyz)/2 − dz² is +0.02, with z along the axis of Vzz; Cu2's d orbitals hold 9.69 electrons, and dxy + dx²−y² − (dxz + dyz)/2 − dz² is 0.00, with z along the axis of Vzz. These counts move charge from anions to cations, so they compare only between sites with like neighbours, and to about 0.03 electron. A positive imbalance makes Vzz more positive, but uneven p orbitals, which aren't counted, often outweigh it.", "At La, Al1, Al2 and Al3, a coarser mesh of k-points may change the gradient by up to a quarter, or by 0.04 × 10²¹ V/m² where it is small."]}, "run_times": {"this_property": ["r²SCAN single point with electric field gradients, 2 runs (20 atoms): 20 s (256 k-points) and 29 s (540 k-points) on 16 vCPUs (AMD EPYC).", "r²SCAN single point (20 atoms, 256 k-points): 25 s on 16 vCPUs (AMD EPYC).", "Together these used 20 vCPU-minutes."]}}